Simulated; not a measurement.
{"formula": "TbCd2", "space_group": "P6/mmm", "property": "magnetic ground state among collinear orders", "method": {"name": "r²SCAN", "program": "our DFT code", "known_error": "On metals with no moment on V to Ni or in an f shell in our tests, it told rightly whether a magnet has a net moment or is an antiferromagnet in 4 of 7, gave moments to 7 of 18 that have no magnetic order, and made weak magnets' moments several times too large. Its competing phases and elements may have used one too. Put on one zero, their energies agreed within 0.13 meV per atom in nine of ten, but about one magnetic run in fifty ended in another state."}, "notes": ["The moments are spins alone, and a site's is that within a sphere whose radius is about 0.4 of its atom's shortest bond.", "The polarisation is averaged over about 0.1 eV.", "Tb is calculated as trivalent, with its 4f electrons held in the core, so their moment and levels are left out. Its PAW file is pslibrary's, regenerated with an added f projector that was set by agreement with VASP."], "caution": "Some of these results are doubtful; see the notes after them.", "values": {"magnetic_order_without_4f_moments": "ferromagnetic", "kind_of_order_is_decided_in_this_method": false, "net_moment_without_4f_moments_μB_per_formula_unit": 0.19, "magnetisation_without_4f_moments_T": 0.031, "site_moments_without_4f_moments_μB": {"Tb": 0.1}, "spin_polarisation_at_fermi_level_percent_without_4f_moments": 16, "list_of_orders": [{"order": "parallel spins", "energy_meV_per_magnetic_atom": -1.4}, {"order": "no moments", "energy_meV_per_magnetic_atom": 0}]}, "structure": {"cell": {"a": 4.907, "c": 3.49}, "sites": [["Tb", "1a", 0, 0, 0], ["Cd", "2d", "1/3", "2/3", 0.5]], "relaxed_in": "r²SCAN", "starting_structure": "a measured one from the Crystallography Open Database"}, "ground_state": {"method": "r²SCAN", "program": "our DFT code", "energy_above_hull_meV_per_atom": 0}, "notes_on_the_results": {"notes": ["By their coarse meshes of k-points, the list's energies can be several meV off.", "Its only moments lie outside the 4f shells of Tb. The real crystal's order would be set by the 4f moments, which are left out.", "The magnetic order is undecided, since the lowest states are too close to rank with confidence. The values are for one of them. DFT often gives a metal weak moments, outside its 4f shells, that the real one lacks, so this one's may not be real.", "This is the lowest state found from six collinear starts. The list's distances and energies, per Tb, are from rougher runs with fewer k-points, on the structure relaxed from parallel spins. With the two compared states relaxed and with the full k-points, the best other state lies 2.4 meV per Tb higher."]}}